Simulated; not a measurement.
{"formula": "Ca2MgZn3Si4", "space_group": "P-4m2", "property": "Bader charges", "method": {"name": "r²SCAN, with Bader's analysis of the density", "program": "our DFT code", "known_error": "In our tests on over 100 crystals, our DFT code's and VASP's mean charges of an element differed by 0.01 e in the median, and by about 0.3 e at most, in perchlorates, where our DFT code's match a calculation with all the electrons."}, "notes": ["Sites are numbered by element in the order of the structure's list, and are given only where an element's atoms differ by 0.05 e or more.", "A Bader charge is not an oxidation state: in a salt it's usually smaller, and in an alloy it also counts how the atoms share the space.", "Our own script averages the atoms' charges, and gives any maximum of the density on a bond between two like atoms of a non-metal or metalloid to those atoms.", "Electrons between the atoms, as in an electride, count as an atom's unless the density has a maximum there."], "values": {"mean_charges_e": {"Ca": 1.41, "Mg": 1.57, "Zn": -0.11, "Si": -1.02}, "charges_of_unlike_sites_e": {"Zn1": -0.07, "Zn2": -0.13, "Si1": -0.48, "Si2": -0.47, "Si3": -1.56}, "mean_basin_volumes_Å3": {"Ca": 14.2, "Mg": 6.0, "Zn": 17.0, "Si": 25.4}}, "structure": {"cell": {"a": 4.188, "c": 10.66}, "sites": [["Ca", "2g", 0, 0.5, 0.2575], ["Mg", "1a", 0, 0, 0], ["Zn", "1b", 0.5, 0.5, 0], ["Zn", "2g", 0, 0.5, 0.6319], ["Si", "1c", 0.5, 0.5, 0.5], ["Si", "1d", 0, 0, 0.5], ["Si", "2g", 0, 0.5, 0.8552]], "relaxed_in": "r²SCAN", "starting_structure": "a calculated one from the Alexandria database"}, "ground_state": {"method": "r²SCAN", "program": "our DFT code", "energy_above_hull_meV_per_atom": 64, "magnetic_order": "none"}, "run_times": {"this_property": ["Our DFT code, r²SCAN single point with Bader charges (10 atoms, 486 k-points): 34 s on 4 vCPUs (AMD EPYC)."]}}